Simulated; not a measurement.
{"formula": "Rb3PuO4", "space_group": "P2/c", "property": "effective masses", "method": {"name": "r²SCAN without spin–orbit coupling or phonons, as the bare bands' conductivity masses, averaged over each edge's carriers at 300 K", "program": "The DFT code and BoltzTraP2 26.3.1"}, "notes": ["A carrier's mass is the harmonic mean over directions.", "The distance to the next band is the least at one k-point, among the states within 0.1 eV of the edge.", "The masses are averaged over magnetic domains.", "The moments are held in their order, which a real crystal may have lost at 300 K. Another order, even of nearly the same energy, can halve or double a heavy mass.", "Values are capped at 50 mₑ. A heavier mass is only rough, and the interpolation's noise can make it far too light.", "In reality an actinide's 5f bands are much changed by spin–orbit coupling and by correlation, which are left out, so the figures for any edge that is made of them are only a rough guide.", "The remaining notes are on the crystal's structure and ground state.", "A partly filled 5f shell has several states in r²SCAN, and a calculation can end in one that is up to 0.1 eV per atom above the lowest, with another gap and another ranking of the magnetic orders.", "r²SCAN puts the filled 5f levels of plutonium too high and the empty ones too low, so the real gap may be much wider than r²SCAN's, as it was by 1.5 to 2 eV in our tests of three dioxides.", "r²SCAN can choose the wrong magnetic order, or give one to a crystal that really has none."], "caution": "Some of these results are doubtful; see the notes after them.", "structure": {"cell": {"a": 6.882, "b": 7.755, "c": 6.313, "beta": 109.02}, "sites": [["Rb", "2e", 0, 0.1167, 0.25], ["Rb", "2e", 0, 0.6373, 0.25], ["Rb", "2f", 0.5, 0.3875, 0.25], ["Pu", "2f", 0.5, 0.8923, 0.25], ["O", "4g", 0.3011, 0.2952, 0.5769], ["O", "4g", 0.3274, 0.0832, 0.0137]], "relaxed_in": "r²SCAN", "starting_structure": "a calculated one from the Alexandria database"}, "values": {"electron_mass_mₑ": "over 50", "electron_masses_by_direction_mₑ": {"at 6° from [101]": "over 50", "along [10−1]": "over 50", "along b": "over 50"}, "electron_density_of_states_mass_mₑ": 23, "effective_density_of_conduction_states_at_300_K_per_cm3": 2.7e+21, "distance_to_the_next_conduction_band_of_its_spin_eV": 0.05, "hole_mass_mₑ": 12, "hole_masses_by_direction_mₑ": {"along b": 6.4, "along [101]": 11, "at 4° from [10−1]": "over 50"}, "hole_density_of_states_mass_mₑ": 7.3, "effective_density_of_valence_states_at_300_K_per_cm3": 4.9e+20, "distance_to_the_next_valence_band_of_its_spin_eV": 0.05}, "ground_state": {"method": "r²SCAN", "program": "dft", "energy_above_hull_meV_per_atom": 0, "magnetic_order": "antiferromagnetic"}, "notes_on_the_results": {"notes": ["Electrons: 470 mₑ at 6° from [101], 1700 along [10−1] and 2200 along b, with a harmonic mean of 940. Their density-of-states mass, with all bands and valleys, is 22.9 mₑ. At the edge's own wavevector, the next band of its spin lies 0.07 eV higher. Among the states within 0.1 eV of the edge, that vertical distance falls to about 0.05 eV.", "Holes: 6.39 mₑ along b, 10.8 along [101] and 420 at 4° from [10−1], with a harmonic mean of 11.9. Their density-of-states mass, with all bands and valleys, is 7.27 mₑ. At the edge's own wavevector, the next band of its spin lies 0.09 eV lower. Among the states within 0.1 eV of the edge, that vertical distance falls to about 0.05 eV.", "The gap of these bands, 1.18 eV, is well under HSE06's, 2.79, so their edges may be other states than the real ones, or have other shapes.", "The magnetic cell is twice as large as the crystal's primitive cell. That folds the bands, so the next band can be the same one, brought from another wavevector.", "The remaining notes are on the crystal's structure and ground state.", "The ground state's moments on plutonium are the spins alone, without the orbital moments that spin–orbit coupling brings. The real moments on plutonium, and their order, may be quite different, or they may vanish."], "on_the_method": {"known_error": "We have no test on magnets or on bands as narrow as its electrons' and holes', whose masses depend strongly on the functional, and whose real carriers often hop as small polarons."}}, "run_times": {"this_property": ["r²SCAN single point with band energies, 4 runs (32 atoms, 60 k-points, spin-polarised): from 2.1 min (bands at 46 k-points) to 10 min (bands at 320 k-points) on 16 vCPUs, summing to 18 min.", "BoltzTraP2, band interpolation and Boltzmann transport (32 atoms, 20 bands, 99 irreducible k-points): 5 s on 4 vCPUs (AMD EPYC).", "Together these used 4.8 vCPU-hours."]}}